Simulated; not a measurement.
{"formula": "FePS3", "space_group": "C2/m", "property": "the electronic and static permittivities, Born charges and optical vibrations at Γ", "method": {"name": "the dielectric response, starting from the crystal as relaxed in HSE06+D3", "program": "Our DFT code for the ground state", "in_general": "Perturbation theory gives the electronic permittivity and, except in most magnets, the Born charges. Where it can't take the ground state's functional, another stands in. Harmonic vibrations give the ions' part. Against measurements, r²SCAN's electronic permittivity was typically 5% off (HSE06's 2%), at worst 31% high or 66% low, and the top frequency 3%. Across 120 crystals, r²SCAN's static permittivity was typically 4% off below 20, and 21% above. Our DFT code gives the electrons' response and force constants. A repeat uses VASP. Our own scripts take slopes where runs give only forces or Berry phases, impose symmetry and sum rules, find the modes, and apply Gonze and Lee's formulas."}, "caution": "Some of these results are doubtful; see the notes after them.", "structure": {"cell": {"a": 5.874, "b": 10.189, "c": 6.557, "beta": 107.45}, "sites": [["Fe", "4g", 0, 0.1681, 0], ["P", "4i", 0.4424, 0, 0.8265], ["S", "4i", 0.2491, 0, 0.251], ["S", "8j", 0.2505, 0.3337, 0.2547]], "relaxed_in": "HSE06+D3", "starting_structure": "a measured one from the Crystallography Open Database"}, "values": {"electronic_permittivity": null, "static_permittivity": null, "refractive_index": null, "birefringence": null, "lowest_optical_vibration_at_Γ_in_cm⁻¹": null, "highest_vibration_at_Γ_without_the_longitudinal_shift_in_cm⁻¹": null, "highest_vibration_at_Γ_with_the_longitudinal_shift_in_cm⁻¹": null}, "notes_on_the_results": {"notes": ["Permittivity: no result. Its electrons found their state only from a start with a U, so the response's own runs could settle in another."], "on_the_method": {"caveats": ["D3's coefficients change steeply with this crystal's size, which may have given it a false cell, energy, modulus or magnetic order."]}}}